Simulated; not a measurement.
{"series": "Core levels of the products of the adsorption of compounds of C on bare cubic TaN(100), distorted", "what_changes": "the ligands", "about": "These values are gathered from the members' own records, and the series may have further members that aren't given here. A pair of members is compared in the methods that have both. The methods disagree on it if two put it in opposite orders, each by more than any stated margin, and it's otherwise too close to tell if one is within that margin. Signs are counted likewise. A percentage is null where the mean size is within the margin. Agreement between methods doesn't show that they're right.", "quantities": [{"quantity": "F 1s binding energy from the Fermi level, in eV", "methods_and_checks": ["Plane-wave PAW DFT in VASP 6.6.1, as the difference of total energies with and without a core hole, corrected on a surface for the hole's periodic images. Each functional takes the same structure, which r²SCAN+rVV10 in our DFT code relaxed, mostly from a learned potential's proposal. Each element's binding energies are tied to one measured line, so the functionals' agreement on their size shows little, and it's their changes between members that test them. The runs have a frozen core, and on our test molecules r²SCAN's 2p shifts of Al, Si, P and S were on average 6 to 7% larger than all-electron PySCF's, by up to 0.6 eV, and some metals' were off by as large a share or more. A small shift whose initial- and final-state parts nearly cancel can be off by a larger one. A member with unlike atoms of an element gives the sort that its note names. Unless the quantity names an element, that atom can be of another element from one member to the next, as the one that binds comes first. Outside metals each face has its own zero, its vacuum level, so a change of binding energy between faces includes that of their potentials, and spectra wouldn't show it as it stands. Members can differ in their site and coverage, and their own records have the known errors."], "members": [{"member": "CH3F", "note": "1s of F, bonded to Ta of the surface; its own record has a doubt; its sort is unchecked against measurements. Here the slab is probably too thin or too distorted, so Ta's lines may be off by 0.8 eV, which can be most of a shift, and others are less sure.", "r²SCAN": 684.32, "RPBE": 684.27, "PBEsol": 684.29}, {"member": "CF4", "note": "1s of F, bonded to Ta of the surface; its own record has a doubt; its sort is unchecked against measurements. Here the slab is probably too thin or too distorted, so Ta's lines may be off by 0.8 eV, which can be most of a shift, and others are less sure.", "r²SCAN": 684.29, "RPBE": 684.25, "PBEsol": 684.27}], "agreement": {"margin": 0.1, "all methods": {"on_each_member's_sign": {"agree": 2, "disagree": 0}, "on_each_pair's_order": {"agree": 0, "disagree": 0, "too_close_to_tell": 1}}, "RPBE against r²SCAN": {"on_each_member's_sign": {"agree": 2, "disagree": 0}, "on_each_pair's_order": {"agree": 0, "disagree": 0, "too_close_to_tell": 1}, "mean_difference": -0.045, "mean_absolute_difference_as_percent_of_the_mean_size": 0.0, "mean_absolute_difference_in_changes_between_members_as_percent_of_their_mean_size": null}, "PBEsol against r²SCAN": {"on_each_member's_sign": {"agree": 2, "disagree": 0}, "on_each_pair's_order": {"agree": 0, "disagree": 0, "too_close_to_tell": 1}, "mean_difference": -0.025, "mean_absolute_difference_as_percent_of_the_mean_size": 0.0, "mean_absolute_difference_in_changes_between_members_as_percent_of_their_mean_size": null}}}, {"quantity": "shift of the named atom's line from the free molecule's, in eV", "methods_and_checks": ["Plane-wave PAW DFT in VASP 6.6.1, as the difference of total energies with and without a core hole, corrected on a surface for the hole's periodic images. Each functional takes the same structure, which r²SCAN+rVV10 in our DFT code relaxed, mostly from a learned potential's proposal. Each element's binding energies are tied to one measured line, so the functionals' agreement on their size shows little, and it's their changes between members that test them. The runs have a frozen core, and on our test molecules r²SCAN's 2p shifts of Al, Si, P and S were on average 6 to 7% larger than all-electron PySCF's, by up to 0.6 eV, and some metals' were off by as large a share or more. A small shift whose initial- and final-state parts nearly cancel can be off by a larger one. A member with unlike atoms of an element gives the sort that its note names. Unless the quantity names an element, that atom can be of another element from one member to the next, as the one that binds comes first. Outside metals each face has its own zero, its vacuum level, so a change of binding energy between faces includes that of their potentials, and spectra wouldn't show it as it stands. Members can differ in their site and coverage, and their own records have the known errors."], "members": [{"member": "CH3F", "note": "1s of F, bonded to Ta of the surface; counted from free CH3F's F bonded to C; its own record has a doubt; its sort is unchecked against measurements. Here the slab is probably too thin or too distorted, so Ta's lines may be off by 0.8 eV, which can be most of a shift, and others are less sure.", "r²SCAN": -5.24, "RPBE": -5.38, "PBEsol": -5.18}, {"member": "CF4", "note": "1s of F, bonded to Ta of the surface; counted from free CF4's F bonded to C; its own record has a doubt; its sort is unchecked against measurements. Here the slab is probably too thin or too distorted, so Ta's lines may be off by 0.8 eV, which can be most of a shift, and others are less sure.", "r²SCAN": -7.82, "RPBE": -7.72, "PBEsol": -7.57}], "agreement": {"margin": 0.1, "all methods": {"on_each_member's_sign": {"agree": 2, "disagree": 0}, "on_each_pair's_order": {"agree": 1, "disagree": 0}}, "RPBE against r²SCAN": {"on_each_member's_sign": {"agree": 2, "disagree": 0}, "on_each_pair's_order": {"agree": 1, "disagree": 0}, "mean_difference": -0.02, "mean_absolute_difference_as_percent_of_the_mean_size": 1.8, "mean_absolute_difference_in_changes_between_members_as_percent_of_their_mean_size": 9.3}, "PBEsol against r²SCAN": {"on_each_member's_sign": {"agree": 2, "disagree": 0}, "on_each_pair's_order": {"agree": 1, "disagree": 0}, "mean_difference": 0.155, "mean_absolute_difference_as_percent_of_the_mean_size": 2.4, "mean_absolute_difference_in_changes_between_members_as_percent_of_their_mean_size": 7.4}}}, {"quantity": "C 1s binding energy from the Fermi level, in eV", "methods_and_checks": ["Plane-wave PAW DFT in VASP 6.6.1, as the difference of total energies with and without a core hole, corrected on a surface for the hole's periodic images. Each functional takes the same structure, which r²SCAN+rVV10 in our DFT code relaxed, mostly from a learned potential's proposal. Each element's binding energies are tied to one measured line, so the functionals' agreement on their size shows little, and it's their changes between members that test them. The runs have a frozen core, and on our test molecules r²SCAN's 2p shifts of Al, Si, P and S were on average 6 to 7% larger than all-electron PySCF's, by up to 0.6 eV, and some metals' were off by as large a share or more. A small shift whose initial- and final-state parts nearly cancel can be off by a larger one. A member with unlike atoms of an element gives the sort that its note names. Unless the quantity names an element, that atom can be of another element from one member to the next, as the one that binds comes first. Outside metals each face has its own zero, its vacuum level, so a change of binding energy between faces includes that of their potentials, and spectra wouldn't show it as it stands. Members can differ in their site and coverage, and their own records have the known errors."], "members": [{"member": "CH3F", "note": "1s of C in CH3, bonded to 3 H, and to Ta of the surface; its own record has a doubt; its sort is unchecked against measurements. Here the slab is probably too thin or too distorted, so Ta's lines may be off by 0.8 eV, which can be most of a shift, and others are less sure.", "r²SCAN": 283.15, "RPBE": 283.18, "PBEsol": 283.14}, {"member": "CF4", "note": "1s of C in CF2, bonded to 2 F, and to Ta of the surface; its own record has a doubt; its sort is unchecked against measurements. Here the slab is probably too thin or too distorted, so Ta's lines may be off by 0.8 eV, which can be most of a shift, and others are less sure.", "r²SCAN": 286.04, "RPBE": 286.02, "PBEsol": 286.28}], "agreement": {"margin": 0.1, "all methods": {"on_each_member's_sign": {"agree": 2, "disagree": 0}, "on_each_pair's_order": {"agree": 1, "disagree": 0}}, "RPBE against r²SCAN": {"on_each_member's_sign": {"agree": 2, "disagree": 0}, "on_each_pair's_order": {"agree": 1, "disagree": 0}, "mean_difference": 0.005, "mean_absolute_difference_as_percent_of_the_mean_size": 0.0, "mean_absolute_difference_in_changes_between_members_as_percent_of_their_mean_size": 1.7}, "PBEsol against r²SCAN": {"on_each_member's_sign": {"agree": 2, "disagree": 0}, "on_each_pair's_order": {"agree": 1, "disagree": 0}, "mean_difference": 0.115, "mean_absolute_difference_as_percent_of_the_mean_size": 0.0, "mean_absolute_difference_in_changes_between_members_as_percent_of_their_mean_size": 8.7}}}, {"quantity": "shift from the substrate's own line, of a surface atom that the species has changed, in eV", "methods_and_checks": ["Plane-wave PAW DFT in VASP 6.6.1, as the difference of total energies with and without a core hole, corrected on a surface for the hole's periodic images. Each functional takes the same structure, which r²SCAN+rVV10 in our DFT code relaxed, mostly from a learned potential's proposal. Each element's binding energies are tied to one measured line, so the functionals' agreement on their size shows little, and it's their changes between members that test them. The runs have a frozen core, and on our test molecules r²SCAN's 2p shifts of Al, Si, P and S were on average 6 to 7% larger than all-electron PySCF's, by up to 0.6 eV, and some metals' were off by as large a share or more. A small shift whose initial- and final-state parts nearly cancel can be off by a larger one. A member with unlike atoms of an element gives the sort that its note names. Unless the quantity names an element, that atom can be of another element from one member to the next, as the one that binds comes first. Outside metals each face has its own zero, its vacuum level, so a change of binding energy between faces includes that of their potentials, and spectra wouldn't show it as it stands. Members can differ in their site and coverage, and their own records have the known errors."], "members": [{"member": "CH3F", "note": "4f7/2 of surface Ta bonded to 5 N, and to F of the species; its own record has a doubt; its sort is unchecked against measurements. Here the slab is probably too thin or too distorted, so Ta's lines may be off by 0.8 eV, which can be most of a shift, and others are less sure.", "r²SCAN": 0.42, "RPBE": 0.33, "PBEsol": 0.3}, {"member": "CF4", "note": "4f7/2 of surface Ta bonded to 5 N, and to F of the species; its own record has a doubt; its sort is unchecked against measurements. Here the slab is probably too thin or too distorted, so Ta's lines may be off by 0.8 eV, which can be most of a shift, and others are less sure.", "r²SCAN": 0.35, "RPBE": 0.26, "PBEsol": 0.23}], "agreement": {"margin": 0.1, "all methods": {"on_each_member's_sign": {"agree": 2, "disagree": 0}, "on_each_pair's_order": {"agree": 0, "disagree": 0, "too_close_to_tell": 1}}, "RPBE against r²SCAN": {"on_each_member's_sign": {"agree": 2, "disagree": 0}, "on_each_pair's_order": {"agree": 0, "disagree": 0, "too_close_to_tell": 1}, "mean_difference": -0.09, "mean_absolute_difference_as_percent_of_the_mean_size": 23.4, "mean_absolute_difference_in_changes_between_members_as_percent_of_their_mean_size": null}, "PBEsol against r²SCAN": {"on_each_member's_sign": {"agree": 2, "disagree": 0}, "on_each_pair's_order": {"agree": 0, "disagree": 0, "too_close_to_tell": 1}, "mean_difference": -0.12, "mean_absolute_difference_as_percent_of_the_mean_size": 31.2, "mean_absolute_difference_in_changes_between_members_as_percent_of_their_mean_size": null}}}]}